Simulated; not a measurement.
{"formula": "Ca3MoO6", "space_group": "R-3", "property": "surface energy and band edges", "of": {"face": "(0 1 -1 2)", "termination": "CaO2, with Ca at 0.17 Å beneath it as cut"}, "method": {"name": "r²SCAN on a slab, with HSE06 for the band edges that are marked so", "program": "dft", "known_error": "In our tests on ten faces, ionisation energies were on average 0.4 eV off in HSE06 and 0.8 in r²SCAN, and up to 1.1 and 1.7 too low (MgO), and seven faces' affinities 0.3 and 0.4 eV off on average, and up to 0.9 and 1.2; the surface energy is untested."}, "notes": ["The cut breaks 16.4 Ca–O (2.30 to 2.36 Å) bonds per nm², for the two new faces together.", "The slab is bare and stoichiometric. A learned potential (PET-OMat) chose its cut and starting positions, from which r²SCAN relaxed it, with its middle held. A reconstruction may have been missed.", "The remaining notes are on the crystal's structure and ground state.", "The gap in r²SCAN is typically 20 to 30% too narrow, by our tests."], "structure": {"cell": {"a": 9.346, "c": 10.939}, "sites": [["Ca", "18f", 0.0422, 0.2699, 0.2047], ["Mo", "3a", 0, 0, 0], ["Mo", "3b", 0, 0, 0.5], ["O", "18f", 0.0264, 0.1776, 0.8962], ["O", "18f", 0.027, 0.1851, 0.4037]], "relaxed_in": "r²SCAN", "starting_structure": "a calculated one from the Alexandria database", "slab": {"atoms": 100, "thickness_A": 22.7, "surface_cell": {"a": 6.51, "b": 9.35, "gamma": 90.0}}}, "values": {"surface_energy_J_per_m2": 1.05, "ionisation_energy_eV": 4.89, "electron_affinity_eV": 1.9, "ionisation_energy_hse06_eV": 5.58, "electron_affinity_hse06_eV": 1.56, "gap_at_face_eV": 2.99, "tensile_surface_stress_averaged_over_directions_N_per_m": -0.5, "outer_atoms_move_out_from_slab_middle_A": {"O": -0.04, "Ca": -0.32}}, "ground_state": {"method": "r²SCAN", "program": "dft", "energy_above_hull_meV_per_atom": 0, "magnetic_order": "none"}, "run_times": {"this_property": ["The learned potential PET-OMat, first guess at the structure, which DFT may not use (20 atoms): 10 s on 4 vCPUs (AMD EPYC).", "The learned potential PET-OMat, screening and relaxations of candidate slabs, 3 runs (at most 128 atoms): from 2.7 min (1 face) to 11 min (14 faces) on 16 vCPUs, summing to 16 min.", "r²SCAN relaxation in a fixed cell, 6 runs (cell with vacuum): from 18 s (60 atoms, 6 k-points, 6 steps) to 1.9 min (180 atoms, 3 k-points, 6 steps) on 16 vCPUs (AMD EPYC), summing to 5.8 min.", "r²SCAN single point, 10 runs (cell with vacuum): from 19 s (60 atoms, 4 k-points) to 1.9 min (100 atoms, 12 k-points) on 16 vCPUs, summing to 9.6 min.", "r²SCAN single point, 3 runs (20 atoms): from 22 s (48 k-points) to 31 s (72 k-points) on 4 vCPUs (Intel Xeon), summing to 84 s.", "r²SCAN single point with band energies, 3 runs (cell with vacuum): from 84 s (100 atoms, 12 k-points, bands at 17 k-points) to 2.9 min (180 atoms, 4 k-points, bands at 11 k-points) on 16 vCPUs (AMD EPYC), summing to 7.1 min.", "r²SCAN single point with band energies, 2 runs (20 atoms, bands at 1 k-point): 9 s (32 k-points) and 12 s (54 k-points) on 4 vCPUs (AMD EPYC).", "HSE06 single point with band energies (20 atoms, 54 k-points, bands at 1 k-point): 21 s on 16 vCPUs (AMD EPYC).", "HSE06 single point (120 atoms, 2 k-points, cell with vacuum): 54 min on 32 vCPUs (Intel Xeon).", "HSE06 single point, 2 runs (60 atoms, 4 k-points, cell with vacuum): 16 to 18 min each on 16 vCPUs (AMD EPYC).", "Together these used 48 vCPU-hours.", "These runs were for 3 cuts of its faces together."]}}